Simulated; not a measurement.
{"formula": "MnNi3Ga", "space_group": "C2/c", "property": "altermagnetism and spin splitting", "method": {"name": "r²SCAN", "program": "dft", "known_error": "Its classing of a given order agreed with a second analysis for all 137 antiferromagnets in our tests, so it is as sure as the calculated order and structure."}, "notes": ["The remaining notes are on the crystal's structure and ground state.", "r²SCAN can give a metal moments that are too large, or that the real one lacks, and can choose the wrong order."], "structure": {"cell": {"a": 4.242, "b": 13.205, "c": 4.238, "beta": 102.11}, "sites": [["Mn", "4e", 0, 0.1473, 0.25], ["Ni", "4e", 0, 0.55, 0.25], ["Ni", "4e", 0, 0.7498, 0.25], ["Ni", "4e", 0, 0.9502, 0.25], ["Ga", "4e", 0, 0.3547, 0.25]], "relaxed_in": "r²SCAN", "starting_structure": "a calculated one from the Alexandria database"}, "values": {"is_altermagnet": false, "largest_spin_moment_within_a_sphere_μB": 3.51}, "ground_state": {"method": "r²SCAN", "program": "dft", "energy_above_hull_meV_per_atom": 51, "magnetic_order": "antiferromagnetic"}, "notes_on_the_results": {"notes": ["In the calculated order, spins are parallel out to 4.27 Å, and opposed in all of the Mn–Mn pairs at 4.43 Å and in none of the Mn–Ni2 pairs at 4.53 Å. That leaves out the Ni atoms with smaller moments. An element's sites are numbered as they come in the structure. The real crystal's pattern can be another.", "It isn't an altermagnet, since a translation takes one spin's atoms to the other's, which makes the two spins' bands the same at every k-point. None of the orders that were searched is one."]}}